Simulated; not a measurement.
{"formula": "Ca2MnCu3Ge4", "space_group": "P-4m2", "property": "Bader charges", "method": {"name": "r²SCAN, with Bader's analysis of the density", "program": "our DFT code", "known_error": "In our tests on over 100 crystals, our DFT code's and VASP's mean charges of an element differed by 0.01 e in the median, and by about 0.3 e at most, in perchlorates, where our DFT code's match a calculation with all the electrons."}, "notes": ["Sites are numbered by element in the order of the structure's list, and are given only where an element's atoms differ by 0.05 e or more.", "A Bader charge is not an oxidation state: in a salt it's usually smaller, and in an alloy it also counts how the atoms share the space.", "Our own script averages the atoms' charges, and gives any maximum of the density on a bond between two like atoms of a non-metal or metalloid to those atoms.", "Electrons between the atoms, as in an electride, count as an atom's unless the density has a maximum there.", "The remaining notes are on the crystal's structure and ground state.", "r²SCAN can give a metal moments that are too large, or that the real one lacks, and can choose the wrong order."], "caution": "The crystal's structure or ground state is in some doubt; see the notes after the results.", "values": {"mean_charges_e": {"Ca": 1.41, "Mn": 0.53, "Cu": -0.3, "Ge": -0.61}, "charges_of_unlike_sites_e": {"Cu1": -0.21, "Cu2": -0.34, "Ge1": -0.3, "Ge2": -0.3, "Ge3": -0.93}, "mean_basin_volumes_Å3": {"Ca": 13.6, "Mn": 14.2, "Cu": 16.0, "Ge": 21.7}}, "structure": {"cell": {"a": 4.099, "c": 10.491}, "sites": [["Ca", "2g", 0, 0.5, 0.2517], ["Mn", "1a", 0, 0, 0], ["Cu", "1b", 0.5, 0.5, 0], ["Cu", "2g", 0, 0.5, 0.6337], ["Ge", "1c", 0.5, 0.5, 0.5], ["Ge", "1d", 0, 0, 0.5], ["Ge", "2g", 0, 0.5, 0.8637]], "relaxed_in": "r²SCAN", "starting_structure": "a calculated one from the Alexandria database"}, "ground_state": {"method": "r²SCAN", "program": "our DFT code", "energy_above_hull_meV_per_atom": 39, "magnetic_order": "ferromagnetic", "kind_of_order_is_decided_in_this_method": false}, "notes_on_the_results": {"notes": ["The remaining notes are on the crystal's structure and ground state.", "The magnetic order is undecided, since the lowest states are too close to rank with confidence."]}, "run_times": {"this_property": ["Our DFT code, r²SCAN single point with Bader charges (10 atoms, 576 k-points, spin-polarised): 52 s on 16 vCPUs (AMD EPYC)."]}}